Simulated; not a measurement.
{"formula": "CdBeSe2", "space_group": "P-4m2", "property": "electric field gradients and quadrupole couplings", "method": {"name": "r²SCAN", "program": "dft", "known_error": "In our tests on 74 crystals, 83 quadrupole couplings of various elements lay typically 10% from the measured ones, and within 25% four times in five, though small ones can be far off."}, "notes": ["The gradients are for atoms at rest. Vzz is the tensor's principal value of largest size. A coupling is the size of eQVzz/h, for the isotope's tabulated quadrupole moment Q (Stone, IAEA, INDC(NDS)-0833, 2021).", "The remaining notes are on the crystal's structure and ground state.", "The gap in r²SCAN is typically 20 to 30% too narrow, by our tests."], "values": {"sites": {"Cd": {"Vzz_1e21_V_per_m2": -7.19, "asymmetry": 0.0}, "Be": {"Vzz_1e21_V_per_m2": 0.149, "asymmetry": 0.0, "Vzz_axis": "along c", "isotope": "9Be", "quadrupole_coupling_size_MHz": 0.19, "highest_NQR_line_MHz": 0.095}, "Se": {"Vzz_1e21_V_per_m2": -6.78, "asymmetry": 0.23}}}, "structure": {"cell": {"a": 3.912, "c": 5.873}, "sites": [["Cd", "1a", 0, 0, 0], ["Be", "1c", 0.5, 0.5, 0.5], ["Se", "2g", 0, 0.5, 0.2974]], "relaxed_in": "r²SCAN", "starting_structure": "a calculated one from the Open Quantum Materials Database"}, "ground_state": {"method": "r²SCAN", "program": "dft", "energy_above_hull_meV_per_atom": 78, "magnetic_order": "none"}, "run_times": {"this_property": ["r²SCAN single point with electric field gradients (4 atoms, 392 k-points): 7 s on 4 vCPUs (AMD EPYC)."]}}